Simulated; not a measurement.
{"formula": "La2PtGa3", "space_group": "Fmmm", "property": "electric field gradients and quadrupole couplings", "method": {"name": "r²SCAN", "program": "dft", "known_error": "These runs use's own PAW data, which differ from the ground state's."}, "notes": ["The gradients are for atoms at rest. Vzz is the tensor's principal value of largest size. A coupling is the size of eQVzz/h, for the isotope's tabulated quadrupole moment Q (Stone, IAEA, INDC(NDS)-0833, 2021). A site's number counts its element's sites in the structure's order.", "Spin–orbit coupling is left out, which can move the gradients at and beside Pt. In our tests it moved some heavy elements' by next to nothing, and Bi's in Bi₂Se₃ by over half.", "We haven't compared a gradient at Pt with measurement, so the known error doesn't cover it."], "caution": "Some of these results are doubtful; see the notes after them.", "structure": {"cell": {"a": 8.447, "b": 8.788, "c": 15.185}, "sites": [["La", "8f", 0.25, 0.25, 0.25], ["La", "8g", 0.2322, 0, 0], ["Pt", "8i", 0, 0, 0.1665], ["Ga", "8i", 0, 0, 0.3346], ["Ga", "16m", 0, 0.2446, 0.417]], "relaxed_in": "r²SCAN", "starting_structure": "a calculated one from the Alexandria database"}, "values": {"sites": {"La1": {"Vzz_1e21_V_per_m2": -4.6, "asymmetry": 0.17, "isotope": "139La", "quadrupole_coupling_size_MHz": 22.9, "highest_NQR_line_MHz": 4.89}, "La2": {"Vzz_1e21_V_per_m2": -1.37, "asymmetry": 0.95, "isotope": "139La", "quadrupole_coupling_size_MHz": 6.84, "highest_NQR_line_MHz": 1.32}, "Pt": {"Vzz_1e21_V_per_m2": 50.7, "asymmetry": 0.04, "Vzz_axis": "along a"}, "Ga1": {"Vzz_1e21_V_per_m2": 5.42, "asymmetry": 0.44, "isotope": "69Ga", "quadrupole_coupling_size_MHz": 22.4, "highest_NQR_line_MHz": 11.6}, "Ga2": {"Vzz_1e21_V_per_m2": 4.9, "asymmetry": 0.39, "isotope": "69Ga", "quadrupole_coupling_size_MHz": 20.3, "highest_NQR_line_MHz": 10.4}}}, "ground_state": {"method": "r²SCAN", "program": "dft", "energy_above_hull_meV_per_atom": 44, "magnetic_order": "none"}, "notes_on_the_results": {"notes": ["By Löwdin's projections in the DFT code, Pt's d orbitals hold 8.99 electrons, and dxy + dx²−y² − (dxz + dyz)/2 − dz² is −0.09, with z along the axis of Vzz. These counts move charge from anions to cations, so they compare only between sites with like neighbours, and to about 0.03 electron. A positive imbalance makes Vzz more positive, but uneven p orbitals, which aren't counted, often outweigh it.", "The gradient at Pt is what is left of large parts that cancel.", "At La1, La2, Ga1 and Ga2, a coarser mesh of k-points may change the gradient by up to a quarter, or by 0.04 × 10²¹ V/m² where it is small.", "Where the asymmetry is near 1, Vzz's sign and axis say little."]}, "run_times": {"this_property": ["r²SCAN single point with electric field gradients (12 atoms, 720 k-points): 1.9 min on 4 vCPUs (Intel Xeon).", "r²SCAN single point with electric field gradients on a coarser k-mesh as a check (12 atoms, 360 k-points): 98 s on 4 vCPUs (Intel Xeon).", "r²SCAN single point (12 atoms, 360 k-points): 18 s on 16 vCPUs (AMD EPYC).", "Together these used 19 vCPU-minutes."]}}